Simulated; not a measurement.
{"formula": "NaInI4", "space_group": "P2_1/c", "property": "spin–orbit splittings at the band edges", "method": {"name": "r²SCAN with spin–orbit coupling", "program": "dft", "known_error": "In our tests on 11 semiconductors with no atom heavier than tellurium, r²SCAN's split-off energies were typically 5% under the measured ones (in Carrier and Wei, arXiv:cond-mat/0403409), while its gaps are usually too narrow, and its spin splittings have had only one test against measurement (Sakano et al., arXiv:1205.3005)."}, "notes": ["The bands, and so the gap, were made self-consistent with spin–orbit coupling, with no atom moved.", "The crystal has an inversion, which with time reversal keeps every level twofold, so no band's spins are split.", "The remaining notes are on the crystal's structure and ground state.", "The gap of a halide in r²SCAN+rVV10 is typically 25 to 35% too narrow, by our tests.", "With spin–orbit coupling a gap in r²SCAN+rVV10 is usually too narrow, so it needn't be nearer the real one than the gap without."], "caution": "The crystal's structure or ground state is in some doubt; see the notes after the results.", "values": {"r²SCAN_gap_without_the_coupling_eV": 2.73, "r²SCAN_gap_with_the_coupling_eV": 2.48, "valence_top_at": "Γ", "conduction_bottom_at": "Γ", "valence_spin_splitting_meV": 0, "valence_spin_splitting_coefficient_α_eV_Å": 0, "conduction_spin_splitting_meV": 0, "conduction_spin_splitting_coefficient_α_eV_Å": 0}, "structure": {"cell": {"a": 8.474, "b": 7.546, "c": 15.389, "beta": 92.57}, "sites": [["Na", "4e", 0.1443, -0.001, 0.3718], ["In", "4e", 0.3021, 0.688, 0.0986], ["I", "4e", 0.0556, 0.6498, 0.6803], ["I", "4e", 0.1928, 0.1534, 0.5684], ["I", "4e", 0.3239, 0.6609, 0.4391], ["I", "4e", 0.4319, 0.2041, 0.2971]], "relaxed_in": "r²SCAN+rVV10", "starting_structure": "a measured one from the Crystallography Open Database"}, "ground_state": {"method": "r²SCAN+rVV10", "program": "dft", "energy_above_hull_meV_per_atom": 0, "magnetic_order": "none"}, "notes_on_the_results": {"notes": ["Without the coupling, neither edge is a threefold level that lies clear of the other bands, so no split-off energy is given.", "The remaining notes are on the crystal's structure and ground state.", "The ground state's band edges weren't searched for again with spin–orbit coupling, so its gap with that may be too wide."]}, "run_times": {"this_property": ["r²SCAN single point (24 atoms, 12 k-points): 27 s on 4 vCPUs (AMD EPYC).", "r²SCAN single point (24 atoms, 48 k-points): 21 s on 16 vCPUs (AMD EPYC).", "r²SCAN single point with band energies, 2 runs (24 atoms, 12 k-points): 14 s (bands at 5 k-points) and 24 s (bands at 43 k-points) on 16 vCPUs (AMD EPYC).", "r²SCAN+SOC single point with band energies (24 atoms, 12 k-points, with a search for the band edges over many further k-points): 40 s on 16 vCPUs (AMD EPYC).", "Together these used 28 vCPU-minutes."]}}